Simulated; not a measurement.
{"formula": "Cr4GaC2S", "space_group": "P-6m2", "property": "electric field gradients and quadrupole couplings", "method": {"name": "r²SCAN", "program": "dft", "known_error": "In our tests on 74 crystals, none a known magnet or with a U, 83 quadrupole couplings lay typically 10% from the measured ones, but small ones can be far off, and in four salts with nearly degenerate d orbitals Fe's Mössbauer splittings were mostly 1.6 to 3 times too large."}, "notes": ["The gradients are for atoms at rest. Vzz is the tensor's principal value of largest size. A coupling is the size of eQVzz/h, for the isotope's tabulated quadrupole moment Q (Stone, IAEA, INDC(NDS)-0833, 2021). A site's number counts its element's sites in the structure's order.", "The gradients are those of the magnetic state, whose order, uneven filling of the orbitals or slight distortion can give a site a gradient or an asymmetry that the structure's symmetry forbids. Where it makes a site's atoms differ, the largest is given. An NQR line leaves out the hyperfine field of that order, which would split it.", "The remaining notes are on the crystal's structure and ground state.", "r²SCAN can give a metal moments that are too large, or that the real one lacks, and can choose the wrong order."], "caution": "Some of these results are doubtful; see the notes after them.", "structure": {"cell": {"a": 3.074, "c": 11.497}, "sites": [["Cr", "2g", 0, 0, 0.3564], ["Cr", "2h", "1/3", "2/3", 0.1794], ["Ga", "1a", 0, 0, 0], ["C", "2i", "2/3", "1/3", 0.2636], ["S", "1d", "1/3", "2/3", 0.5]], "relaxed_in": "r²SCAN", "starting_structure": "a calculated one from the Open Quantum Materials Database"}, "values": {"sites": {"Cr1": {"Vzz_1e21_V_per_m2": 0.55, "asymmetry": 0.0, "isotope": "53Cr", "quadrupole_coupling_size_MHz": 1.99, "highest_NQR_line_MHz": 0.997}, "Cr2": {"Vzz_1e21_V_per_m2": 1.26, "asymmetry": 0.0, "isotope": "53Cr", "quadrupole_coupling_size_MHz": 4.57, "highest_NQR_line_MHz": 2.29}, "Ga": {"Vzz_1e21_V_per_m2": -15.8, "asymmetry": 0.0, "Vzz_axis": "along c", "isotope": "69Ga", "quadrupole_coupling_size_MHz": 65.4, "highest_NQR_line_MHz": 32.7}, "C": {"Vzz_1e21_V_per_m2": 0.24, "asymmetry": 0.0}, "S": {"Vzz_1e21_V_per_m2": 4.06, "asymmetry": 0.0, "isotope": "33S", "quadrupole_coupling_size_MHz": 6.82, "highest_NQR_line_MHz": 3.41}}}, "ground_state": {"method": "r²SCAN", "program": "dft", "energy_above_hull_meV_per_atom": 21, "magnetic_order": "antiferromagnetic"}, "notes_on_the_results": {"notes": ["By Löwdin's projections, Ga's p orbital along the axis of Vzz holds 1.01 electrons, and the two across it 0.60 each on average. These counts move charge from anions to cations, so they compare only between sites with like neighbours, and to about 0.03 electron. In our tests such counts followed large changes of a gradient, but not always those of about 10%.", "At Cr1, Cr2, C and S, a coarser mesh of k-points may change the gradient by up to a quarter, or by 0.04 × 10²¹ V/m² where it is small."]}, "run_times": {"this_property": ["r²SCAN single point with electric field gradients, 2 runs (16 atoms, spin-polarised): 25 s (768 k-points) and 36 s (1,323 k-points) on 16 vCPUs (AMD EPYC).", "r²SCAN single point (16 atoms, 768 k-points, spin-polarised): 29 s on 16 vCPUs (AMD EPYC).", "Together these used 24 vCPU-minutes."]}}